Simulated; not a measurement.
{"formula": "CaNiRhGe2", "space_group": "I-4m2", "property": "orbital make-up of the electronic states", "method": {"name": "r²SCAN, with Löwdin's projections of the states", "program": "our DFT code", "known_error": "In our tests on 61 crystals, our DFT code and VASP agreed within 0.05 eV on a centre and 1 point on a share nine times in ten, but another choice of orbitals often changes a share by 10 to 60% of itself, and typically moves a centre by 0.1 eV, or by 0.3 for an early metal's d and 0.7 for a metal's p."}, "notes": ["Our DFT code projects the states on free atoms' orbitals, made orthogonal by Löwdin's method, and our own script averages over energy, so counts and shares are approximate.", "A shell's centre is the mean energy of the middle 80% of its filled states, over all its element's atoms, and its marks are the means around their 10% and 90% points. Its count includes its share of the bonds, so a formally empty shell has one too.", "Energies are from the Fermi level, and states are counted down to −12 eV, or −17 for Ge 4s and Ge 4p. A shell may have gaps between its marks, so its centre is a mean and needn't be a level. Weight in a distant band can pull a mark far out, and the centre too.", "Densities of states are of both spins, and are converged to about 5%, except beside narrow peaks and in dips. Those at the Fermi level are averaged over about 0.1 eV, so beside a steep edge they take in its tail.", "The rest of the states lies in shells that aren't named, such as most elements' outer s, or in no orbital, as between the atoms. Most metals' empty p shells aren't projected on, so their neighbours' counts and shares take in part of that weight.", "The empty d shell of Ca is projected on for the shares, and not for the counts.", "The d shell of Ca is wide enough to take in part of the neighbours' states, so its weight at the Fermi level can be too high."], "caution": "The crystal's structure or ground state is in some doubt; see the notes after the results.", "structure": {"cell": {"a": 4.054, "c": 10.408}, "sites": [["Ca", "2a", 0, 0, 0], ["Ni", "2c", 0, 0.5, 0.25], ["Rh", "2d", 0, 0.5, 0.75], ["Ge", "4e", 0, 0, 0.3746]], "relaxed_in": "r²SCAN", "starting_structure": "a calculated one from the Open Quantum Materials Database"}, "values": {"filled_shells": {"Ni 3d": {"electrons_per_atom": 8.9, "centre_eV": -2.21, "lower_mark_eV": -3.6, "upper_mark_eV": -1.2}, "Rh 4d": {"electrons_per_atom": 8.5, "centre_eV": -3.12, "lower_mark_eV": -5.1, "upper_mark_eV": -1.3}, "Ge 4s": {"electrons_per_atom": 1.5, "centre_eV": -9.3, "lower_mark_eV": -10.8, "upper_mark_eV": -4.1}, "Ge 4p": {"electrons_per_atom": 3.2, "centre_eV": -3.56, "lower_mark_eV": -6.1, "upper_mark_eV": -0.9}}, "states_at_the_fermi_level_per_eV_per_atom": 0.55, "mean_states_per_eV_per_atom_in_ranges_from_the_fermi_level": {"−1.5 to 0 eV": 0.48, "−0.3 to 0 eV": 0.49, "0 to 0.3 eV": 0.59, "0 to 1.5 eV": 0.48}, "shares_at_the_fermi_level_percent": {"Ge 4p": 27, "Ni 3d": 27, "Rh 4d": 25, "Ca 3d": 11, "Ge 4s": 2, "the rest": 7}, "states_at_the_fermi_level_per_eV_per_atom_of_its_element": {"Ca 3d": 0.31, "Ni 3d": 0.74, "Rh 4d": 0.67, "Ge 4s": 0.03, "Ge 4p": 0.37}}, "ground_state": {"method": "r²SCAN", "program": "our DFT code", "energy_above_hull_meV_per_atom": 39, "magnetic_order": "ferromagnetic", "kind_of_order_is_decided_in_this_method": false}, "notes_on_the_results": {"notes": ["Within 1.5 eV of the Fermi level the density of states, per eV and atom and averaged over about 0.1 eV, is highest (0.79) at the lower end of that range. Within 1.5 eV of the Fermi level it is lowest (0.26) at the upper end of that range.", "The remaining notes are on the crystal's structure and ground state.", "The magnetic order is undecided, since the lowest states are too close to rank with confidence. DFT often gives a metal weak moments that the real one lacks, so this one's may not be real."]}, "run_times": {"this_property": ["Our DFT code, r²SCAN single point with density of states, 2 runs (5 atoms, 9×9×9 k-mesh, 17×17×17 k-mesh for the density of states, spin-polarised): 46 s each on 16 vCPUs (AMD EPYC).", "Of these, the runs added for the analysis of the shells (methods run: r²SCAN) used 12 vCPU-minutes.", "Of these, the runs added for the analysis of the Fermi level (methods run: r²SCAN) used 12 vCPU-minutes.", "A calculation may also rest on runs that weren't added for it."]}}